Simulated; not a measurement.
{"property": "core-level binding energies and their shifts (XPS)", "surface": "bare diamond(100), with symmetric dimers (2×1)", "species": "HfCl4 (hafnium tetrachloride), adsorbed whole. Its Hf is bonded to 1 C of the surface; 1 of its Cl is bonded to 1 C of the surface.", "structure_from": "r²SCAN+rVV10 in our DFT code relaxed it, after a search with a learned potential. It's the lowest structure found in which the adsorbate stays whole, and its reactions, which may lead lower, weren't searched for. In that functional it lies at -1.62 eV from the clean slab and the free adsorbate.", "series": ["Core levels after adsorption of the compounds MCl4 on bare diamond(100), with symmetric dimers (2×1), changing the central atom M", "Core levels after adsorption of HfCl4 on the bare (100) faces of group IV, changing the crystal"], "slab": "The slab was cut from the bulk crystal, with 8 atomic layers and a back of H-ended dimers. The lowest 3 layers and their H are held. Here its cell has 128 C, 16 H, Hf and 4 Cl in all, on 1.01 nm², which makes 0.99 of the added species per nm².", "definition": "A binding energy is the energy that takes one electron out of that atom's core shell, with the other electrons relaxed and the nuclei held, as in the main line of an X-ray photoelectron spectrum (XPS). It counts from the clean face's vacuum level, with the substrate's own lines held where they are on the clean face, as spectra are aligned in practice. A measured spectrum counts from the sample's Fermi level, and so lies several eV lower, so it's the distances between the lines here, the substrate's included, that compare with one. A shift is this line less the other, so that a positive one is a higher binding energy. Its initial-state part is the change in the depth of the shell's Kohn–Sham level without a hole, and its final-state part is the rest, which is negative where the hole is better screened. Satellites, multiplets and vibrations are left out.", "method": "Plane-wave PAW DFT in VASP 6.6.1, in r²SCAN, HSE06 and PBEsol, all on that one structure, with a cutoff of 450 eV, real-space projectors, Gaussian smearing of 0.05 eV, a shifted 2×2 mesh, and the Coulomb kernel cut off across the vacuum. The PAW files are C, H, Hf_sv_GW and Cl_GW. Each energy is the difference of two self-consistent total energies, with and without the hole (ΔSCF). The hole is spherical and has no spin, and the rest of the core is frozen. The runs have no spin. The electron leaves the slab. Our own classical correction turns the thin slab, with a hole in every cell, into a thick solid with one hole. It treats the hole as a charge in a layered dielectric (after Komsa and Pasquarello, Phys. Rev. Lett. 110, 095505, 2013), whose permittivity is the slab's own answer to a field in r²SCAN. With a hole the bands' fillings are held, with few or no empty bands, so VASP's warnings of too few bands and of their order are expected. The energy is minimised until a step gains under 3 meV, or for at most 16 steps (twice, if those still gain over 30), in PBEsol from the ground state's orbitals, and then in each other functional from the last one's. That aims at the state which grows out of the ground state, though where the hole pulls an empty level down, electrons can drift into it. HSE06 took one point of that mesh, plus r²SCAN's change from there to the whole mesh. Charges are Bader's, from critic2, and count the hole's own. They're only a rough guide to a shift, since a hole makes its atom's basin swell, and the border between two atoms of one element moves easily. So a species' gain of Bader electrons overstates what the hole draws from the slab, most of all where its atom is bonded to the surface. A bond here is a distance within about 0.4 Å of the sum of two covalent radii.", "scale": "The calculation gives only differences, so each functional is made to match one measured line of each element, which no shift depends on: Hf 4f7/2 at 14.2 eV from the Fermi level in hafnium (as given by the X-Ray Data Booklet), with HSE06 made to match r²SCAN on HfCl4 gas instead; Cl 2p3/2 at 207.39 eV in HCl gas (as given by Beach, 1985); C 1s at 290.84 eV in CH4 gas (as given by Wang and Chong, 2025). ", "known_errors": "Our lab check was on bare and ended faces of Si, Ge, diamond and SiC, small organic molecules on Si and Ge, and bare III–V faces. r²SCAN missed 31 measured shifts between two lines of one element in one sample by 0.12 eV on average, or 25% of their mean size (HSE06 by 0.12 eV and PBEsol by 0.14 eV), and by 0.6 at most, and had the right sign in 24 of the 25 of 0.2 eV or more. It missed 6 distances between lines of unlike elements by 0.17 eV on average, or 0.06% (HSE06 by 0.16 eV and PBEsol by 0.24 eV), and by 0.3 at most. In a change of those from one species or surface to another it missed by 0.23 eV, or 25% of the changes' mean size. That met our own marks. It had no case like this one, with such a species on this sort of substrate, so these values' errors may be larger. A transition metal's own line in a compound is less sure: r²SCAN missed 6 measured shifts of Ti, Cr, Fe and Co between gases by 0.45 eV on average, or 18% (HSE06 by 0.30 eV). The scale of Hf is set in a metallic crystal, and carries over to other materials less well. On such scales r²SCAN's binding energies of gases were off from measurements by -0.1 to +0.1 eV for Sn, -1.2 to -0.3 eV for Ti, -1.1 to -0.3 eV for Cr, +0.3 to +0.4 eV for Fe and +0.2 to +0.9 eV for Co (at most 0.3%), and no other element was tested. A distance between such a line and another element's has that error too, and shifts between like compounds should be surer. On the molecules by which we chose the PAW files, r²SCAN's shifts differed on average from those of all-electron PySCF, whose whole core relaxes, by 0.04 eV for Hf (2%; 3 molecules; 0.25 eV in the final-state part alone), 0.09 eV for Cl (3%; 7 molecules; 0.03 eV in the final-state part alone) and 0.05 eV for C (1%; 10 molecules; 0.03 eV in the final-state part alone). In tests on a few insulators and semiconductors, a line moved by 0.03 eV on average and 0.16 at most with the holes twice as far apart, at the same coverage (21 holes, in PBEsol); by 0.03 eV on average and 0.10 at most with a thicker slab (9 holes, in PBEsol); by 0.01 eV on average and 0.08 at most with a finer k-mesh (15 holes, in PBEsol); by 0.03 eV on average and 0.13 at most with a cutoff of 600 eV and exact projectors (9 holes, in r²SCAN). No shift of a surface species from a free molecule was checked against measurements, and such a one also has the error of the face's vacuum level. The lines are for this coverage, and include the field of the species in the other cells. In three PBEsol tests outside metals, a quarter of the coverage moved a line by 0.14 to 0.37 eV, or 14 to 27% of the species' change to the vacuum level. A line also depends on its structure: bonds 0.02 Å shorter moved one molecule's Hf 4f by 0.22 eV.", "doubts_on_the_structure": ["With the adsorbate, r²SCAN+rVV10 has a magnetic state about 0.04 eV lower, which wasn't taken."], "substrate": {"about": "Its own lines are of a hole on one atom near the clean slab's middle, which is only 3 Å under its outermost atoms, moved by their initial-state shifts to the mean of that element's atoms there.", "binding_energy_eV": {"C 1s": {"r²SCAN": 290.95, "HSE06": 291.0, "PBEsol": 291.06}}, "standard_deviation_of_those_atoms'_levels_in_r²SCAN_eV": {"C": 0.3}, "electronic_permittivity_in_the_slab's_middle_in_r²SCAN": 6.2, "change_of_the_vacuum_level_from_the_clean_face's_in_r²SCAN_eV": 0.31}, "lines": [{"line": "Hf 4f7/2", "atom": "Hf1", "which_is": "Hf in HfCl4, bonded to 4 Cl, and to C of the surface", "atoms_like_it_with_itself": 1, "bond_lengths_ang": {"Cl": [2.3, 2.31, 2.35, 2.7], "surface C": [2.33]}, "height_over_the_clean_face's_outermost_heavy_atom_ang": 2.5, "doubt": "Its energy was slow to settle, probably as electrons drifted into a level that the hole pulls down. So every functional's value may include some or all of that transfer, and a measured line may be split, or lie higher. ", "binding_energy_eV": {"r²SCAN": 22.53, "HSE06": 22.55, "PBEsol": 22.16}, "shifts": [{"from": "free HfCl4's Hf bonded to 4 Cl", "eV": {"r²SCAN": -1.74, "HSE06": -1.72, "PBEsol": -1.73}, "initial-state_part_in_r²SCAN_eV": -0.13, "final-state_part_in_r²SCAN_eV": -1.61}], "in_r²SCAN": {"bader_charge_without_and_with_the_hole_e": [2.31, 2.23], "species'_gain_of_bader_electrons_with_the_hole": 0.44, "correction_for_the_hole's_images_already_included_eV": 3.02}}, {"line": "Cl 2p3/2", "atom": "Cl2", "which_is": "Cl in HfCl4, bonded to Hf, and to C of the surface", "atoms_like_it_with_itself": 1, "bond_lengths_ang": {"Hf": [2.7], "surface C": [1.84]}, "height_over_the_clean_face's_outermost_heavy_atom_ang": 1.8, "binding_energy_eV": {"r²SCAN": 205.79, "HSE06": 205.86, "PBEsol": 205.78}, "shifts": [{"from": "free HfCl4's Cl bonded to Hf", "eV": {"r²SCAN": -0.33, "HSE06": -0.29, "PBEsol": -0.36}, "initial-state_part_in_r²SCAN_eV": 1.44, "final-state_part_in_r²SCAN_eV": -1.77}], "in_r²SCAN": {"bader_charge_without_and_with_the_hole_e": [-0.3, 0.18], "species'_gain_of_bader_electrons_with_the_hole": 0.39, "correction_for_the_hole's_images_already_included_eV": 2.85}}, {"line": "Cl 2p3/2", "atom": "Cl3", "which_is": "Cl in HfCl4, bonded to Hf", "atoms_like_it_with_itself": 1, "bond_lengths_ang": {"Hf": [2.35]}, "height_over_the_clean_face's_outermost_heavy_atom_ang": 4.5, "binding_energy_eV": {"r²SCAN": 204.17, "HSE06": 204.19, "PBEsol": 204.22}, "shifts": [{"from": "free HfCl4's Cl bonded to Hf", "eV": {"r²SCAN": -1.95, "HSE06": -1.96, "PBEsol": -1.92}, "initial-state_part_in_r²SCAN_eV": -0.69, "final-state_part_in_r²SCAN_eV": -1.26}], "in_r²SCAN": {"bader_charge_without_and_with_the_hole_e": [-0.61, 0.1], "species'_gain_of_bader_electrons_with_the_hole": 0.29, "correction_for_the_hole's_images_already_included_eV": 3.35}}, {"line": "Cl 2p3/2", "atom": "Cl4", "which_is": "Cl in HfCl4, bonded to Hf", "atoms_like_it_with_itself": 2, "bond_lengths_ang": {"Hf": [2.31]}, "height_over_the_clean_face's_outermost_heavy_atom_ang": 2.6, "binding_energy_eV": {"r²SCAN": 204.69, "HSE06": 204.69, "PBEsol": 204.71}, "shifts": [{"from": "free HfCl4's Cl bonded to Hf", "eV": {"r²SCAN": -1.44, "HSE06": -1.46, "PBEsol": -1.43}, "initial-state_part_in_r²SCAN_eV": -0.03, "final-state_part_in_r²SCAN_eV": -1.41}], "in_r²SCAN": {"bader_charge_without_and_with_the_hole_e": [-0.57, 0.1], "species'_gain_of_bader_electrons_with_the_hole": 0.18, "correction_for_the_hole's_images_already_included_eV": 3.08}}, {"line": "C 1s", "atom": "C5", "which_is": "surface C bonded to 3 C, and to Hf of the species", "atoms_like_it_with_itself": 1, "bond_lengths_ang": {"C": [1.54, 1.54, 1.6], "species Hf": [2.33]}, "height_over_the_clean_face's_outermost_heavy_atom_ang": 0.2, "binding_energy_eV": {"r²SCAN": 289.47, "HSE06": 289.6, "PBEsol": 289.63}, "shifts": [{"from": "the substrate's own line", "eV": {"r²SCAN": -1.48, "HSE06": -1.4, "PBEsol": -1.43}, "initial-state_part_in_r²SCAN_eV": -1.24, "final-state_part_in_r²SCAN_eV": -0.24}], "in_r²SCAN": {"bader_charge_without_and_with_the_hole_e": [-0.36, -1.01], "correction_for_the_hole's_images_already_included_eV": 2.75}}, {"line": "C 1s", "atom": "C6", "which_is": "surface C bonded to 3 C, and to Cl of the species", "atoms_like_it_with_itself": 1, "bond_lengths_ang": {"C": [1.52, 1.52, 1.6], "species Cl": [1.84]}, "height_over_the_clean_face's_outermost_heavy_atom_ang": 0.1, "binding_energy_eV": {"r²SCAN": 291.81, "HSE06": 292.01, "PBEsol": 291.84}, "shifts": [{"from": "the substrate's own line", "eV": {"r²SCAN": 0.85, "HSE06": 1.01, "PBEsol": 0.78}, "initial-state_part_in_r²SCAN_eV": 1.08, "final-state_part_in_r²SCAN_eV": -0.23}], "in_r²SCAN": {"bader_charge_without_and_with_the_hole_e": [0.07, -0.74], "correction_for_the_hole's_images_already_included_eV": 2.72}}], "agreement_of_the_functionals": {"shifts_whose_sign_they_agree_on": 6, "shifts_whose_sign_they_disagree_on": 0, "their_mean_span": "0.08 eV, or 6% of the shifts' mean size"}, "clean_face's_top_atoms'_binding_energies_in_r²SCAN_eV": ["C bonded to 3 C, 0.0 Å deep: 289.79", "C bonded to 4 C, 0.7 Å deep: 290.90", "C bonded to 4 C, 1.7 Å deep: 290.50", "C bonded to 4 C, 1.5 Å deep: 291.21"], "structure": {"about": "In Å, with z along the outward normal. The atoms with lines are numbered, and the rest of the species and the slab's nearest atoms follow.", "cell_ang": [[10.062, 0.0, 0.0], [0.0, 10.062, 0.0], [0.0, 0.0, 22.0]], "atoms": ["Hf1 0.00 0.00 0.00", "Cl2 0.01 -2.61 -0.68", "Cl3 -0.04 -1.09 2.08", "Cl4 -1.85 1.38 0.11", "C5 0.01 -0.40 -2.30", "C6 0.01 -1.99 -2.41", "Cl 1.87 1.34 0.13", "C -1.24 -2.38 -3.18", "C 1.25 -2.38 -3.18", "C -1.23 -0.04 -3.14", "C 1.24 -0.04 -3.14", "C -1.22 -1.18 -4.20", "C 1.24 -1.18 -4.20", "C 2.51 -1.91 -2.49", "C -2.50 -1.91 -2.49", "C 2.51 -0.53 -2.50", "C -2.50 -0.53 -2.50", "C -1.25 -3.74 -3.96", "C 1.26 -3.74 -3.96", "C -1.25 1.29 -3.96", "C 1.26 1.29 -3.96", "C 0.01 -1.18 -5.06", "C 0.01 -3.74 -4.90", "C 0.01 1.30 -4.90", "C -2.51 3.14 -2.49", "C 2.52 3.14 -2.49", "C -1.25 -5.07 -3.15", "C 1.26 -5.07 -3.15", "C -1.25 2.66 -3.17", "C 1.26 2.66 -3.17", "C 0.01 -2.49 -5.81"]}, "run_times": ["the ground state of a slab in VASP, in PBEsol and then r²SCAN, with its answer to a field (149 atoms): 557 s on 16 vCPUs (AMD EPYC).", "the ground state of a slab in VASP, in PBEsol and then r²SCAN and then HSE06 (149 atoms): 1,311 s on 16 vCPUs (Intel Xeon).", "a core hole of a slab in VASP, in PBEsol and then r²SCAN, 6 runs (149 atoms): 414 to 531 s each on 16 vCPUs (AMD EPYC).", "a core hole of a slab in VASP, in PBEsol and then r²SCAN and then HSE06, 6 runs (149 atoms): 736 to 1,406 s each on 16 vCPUs (AMD EPYC, Intel Xeon)."]}